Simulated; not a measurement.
{"material": "amorphous SiO₂/largely crystalline HfO₂ with an oxide layer of 75% Sr and 25% La", "family": "dipole layers between amorphous silica and largely crystalline hafnia", "design": {"dopant": "La", "codopant": "Sr", "share": 75}, "added_cations_1e14_per_cm2": {"La": 1.81, "Sr": 5.44}, "method": "Learned potentials made this structure. NEP89 quenched the two films, and PET-MAD relaxed them, and then, with every mass set to 25 u, melted the middle of the stack at 5000 K, held it at 3200 K for 4.5 ps, cooled it to 1400 K in 9 ps and then to 100 K, and relaxed it. r²SCAN at 500 eV (PAW, Γ point, dipole correction) then relaxed it for up to 12 steps, towards 0.12 eV/Å. Atoms tagged 0 stayed where the potentials put them, and those tagged 2 moved as one body. The undoped stacks' and crystalline oxides' values were calculated beforehand in the DFT code, with the same PAW files. A threshold shift is the vacuum step of a blank, which is the same stack with a layer of HfO₂, less this stack's.", "check_against_measurements": "This method missed its check: for six elements, differences between mean shifts were 0.32 V off, where 0.25 was allowed and predicting no change gives 0.44. That supports a large change's direction, and not its size. The other quantities are unchecked. Measured with Sr alone, in other stacks: the most negative of five caps of unknown dose (Kirsch et al., Applied Physics Letters, 2008), whose shifts were 0.25 to 0.6 V in size (Sivasubramani et al., VLSI Symposium 2007).", "limits": "There is no silicon channel, gate metal or fixed charge, and the layer was put at the interface by hand. The potentials have no explicit long-range electrostatics. PET-MAD's energies favour large dipoles more than r²SCAN's do, so it probably exaggerates differences between layers. The slab's free faces can set its gap. The melt's height is fixed by an assumed volume for each oxide, which the added thickness mostly repeats.", "note": "This is one small glass. Its step scatters from glass to glass by 0.6 to 1.2 V, depending on the layer, so only the mean of many is a prediction. A state's shares are as the DFT code divides it among the atoms, and another division would give other shares.", "zero_of_the_shifts": "The blank only adds HfO₂ to HfO₂, which should shift nothing, yet its vacuum step lies 0.26 ± 0.05 V from that of the stack with no layer, for an unknown cause. So the zero of these shifts is unsure by about that much, and those from the blank were mostly more negative than the measured ones.", "threshold_shift_of_all_cells_V": {"mean": -1.017, "standard_error": 0.077, "cells": 128, "mean_from_the_stack_with_no_layer": -0.752}, "r2SCAN": {"vacuum_step_hafnia_less_silica_eV": -1.812, "slab_gap_eV": 3.125, "highest_filled_state_shares": {"O": 0.95, "Si": 0.04, "Hf": 0.0, "Sr": 0.01, "La": 0.0}, "lowest_empty_state_shares": {"O": 0.38, "Si": 0.0, "Hf": 0.54, "Sr": 0.0, "La": 0.08}, "threshold_shift_V": 0.666, "largest_force_left_eV_per_angstrom": 0.041, "dopants": {"La": {"effective_coordination_number": 5.39, "oxygen_bond_angstrom": 2.471, "share_of_its_oxygens_on_Si": 0.08, "share_of_its_oxygens_on_Hf": 1.0}, "Sr": {"effective_coordination_number": 5.28, "oxygen_bond_angstrom": 2.553, "share_of_its_oxygens_on_Si": 0.5, "share_of_its_oxygens_on_Hf": 0.63}}, "Si_O_Si_bridges": 43, "oxygens_on_one_Si": 10, "O_O_bonds": 0}, "structure_from_the_learned_potentials": {"cell_angstrom": [10.5, 10.5, 29.0], "elements": "O O O O O O O O O Si O O Si Si O Si Si Si O O O O O O O Si O O O O O Si O O O O O O O O O O Si Si Si O Si O O O Si O O O Si Si O O Si Si Si O Si O Si Si O O Si O Si Si O Hf O O Hf Hf Hf O O Hf Hf O O O O Hf O O O O Hf Hf Hf Hf Hf O O O O Hf Hf O O O Hf O Hf O O O Hf Hf O O Hf O O Hf O Hf O O O Hf Hf O O O O O O Hf O O O O O O O O O O O Sr O O Sr O Sr Sr Sr O O La O O O Sr La", "tags": "01101110110101000101001000100111001000011100110111111101000100000100111121112212122111121122111111222112222212221121222222121221111122122212111111111111111111111", "positions_angstrom": [[2.528, 2.356, 7.667], [2.637, 7.506, 11.08], [9.462, 0.597, 10.405], [9.384, 2.866, 5.394], [2.973, 3.566, 11.609], [1.686, 5.771, 13.292], [8.552, 2.199, 12.347], [5.701, 1.542, 8.052], [4.802, 1.975, 10.487], [1.583, 7.732, 9.844], [9.777, 0.232, 5.663], [4.837, 9.725, 12.618], [1.121, 2.605, 8.441], [8.157, 1.372, 11.081], [4.651, 5.591, 5.124], [5.046, 5.304, 8.278], [5.757, 1.38, 6.439], [9.818, 9.691, 9.689], [10.267, 6.33, 7.479], [0.374, 4.304, 11.485], [6.161, 8.542, 7.781], [0.676, 4.146, 8.284], [2.037, 8.199, 13.667], [8.3, 8.687, 6.112], [2.06, 7.514, 8.265], [2.782, 2.344, 6.048], [0.477, 6.638, 10.237], [6.246, 7.569, 5.339], [6.214, 5.723, 7.246], [8.932, 8.594, 10.457], [0.894, 9.235, 9.966], [10.016, 5.552, 10.94], [2.756, 3.814, 5.36], [6.211, 10.37, 5.965], [7.398, 2.226, 9.902], [10.495, 1.789, 7.599], [9.468, 9.701, 8.118], [2.093, 6.323, 5.955], [4.251, 1.66, 5.826], [5.478, 8.91, 10.25], [1.28, 2.258, 10.0], [7.127, 6.878, 9.839], [6.706, 8.83, 6.285], [8.045, 3.649, 5.98], [2.546, 6.997, 12.659], [4.26, 1.772, 13.078], [3.29, 5.213, 5.943], [7.024, 8.204, 12.287], [1.183, 2.078, 12.682], [4.727, 6.639, 9.153], [4.428, 2.82, 11.824], [5.567, 4.05, 9.168], [7.043, 0.222, 11.539], [9.05, 6.359, 12.021], [1.117, 7.121, 6.993], [4.406, 0.297, 13.745], [1.428, 1.684, 5.399], [7.371, 4.934, 5.152], [9.78, 4.975, 8.246], [1.394, 3.029, 11.434], [6.162, 5.963, 5.641], [6.855, 2.518, 6.004], [9.676, 9.382, 6.547], [8.59, 4.231, 7.42], [10.389, 1.69, 5.968], [6.007, 7.754, 9.191], [3.717, 4.89, 7.473], [0.492, 8.458, 6.302], [6.102, 9.43, 11.636], [9.128, 5.022, 9.714], [5.892, 2.448, 9.371], [8.635, 8.006, 11.925], [3.567, 9.17, 23.876], [4.668, 3.952, 16.782], [8.383, 0.83, 15.373], [3.682, 5.32, 20.205], [1.818, 2.769, 23.446], [1.819, 8.018, 23.443], [7.535, 5.762, 16.76], [7.07, 6.729, 23.812], [0.02, 5.42, 20.299], [3.567, 5.354, 22.345], [5.318, 8.017, 23.444], [2.208, 10.494, 17.694], [6.439, 4.153, 15.928], [3.655, 0.395, 20.208], [6.883, 2.662, 19.66], [0.072, 0.104, 22.345], [9.326, 5.121, 15.918], [8.744, 5.004, 18.33], [0.066, 3.92, 23.869], [5.317, 9.484, 22.056], [1.23, 8.598, 17.638], [5.416, 1.101, 19.555], [5.566, 4.262, 19.785], [9.812, 0.963, 16.621], [10.349, 4.114, 17.348], [3.614, 5.258, 15.782], [0.069, 6.73, 23.812], [3.57, 1.48, 23.818], [1.819, 4.233, 22.054], [3.266, 7.192, 15.194], [3.828, 0.202, 16.466], [8.82, 9.488, 22.052], [1.82, 1.507, 21.864], [8.822, 6.759, 21.858], [8.818, 2.767, 23.439], [0.069, 9.171, 23.87], [8.684, 1.303, 19.684], [7.065, 3.918, 23.865], [5.315, 1.505, 21.858], [7.069, 1.478, 23.809], [8.839, 6.524, 19.619], [1.818, 6.101, 19.603], [5.318, 6.756, 21.86], [5.513, 0.319, 14.949], [5.316, 2.768, 23.439], [8.818, 4.236, 22.051], [8.824, 1.508, 21.856], [0.068, 5.353, 22.344], [1.821, 6.755, 21.86], [7.068, 0.102, 22.343], [5.373, 0.075, 17.83], [3.568, 3.921, 23.871], [4.069, 6.792, 13.256], [7.067, 5.353, 22.344], [3.568, 0.103, 22.349], [8.476, 0.258, 17.999], [3.006, 0.084, 14.536], [3.795, 2.259, 16.176], [4.432, 2.851, 18.774], [7.035, 5.554, 20.306], [1.821, 9.482, 22.052], [8.82, 8.02, 23.44], [7.535, 7.382, 18.286], [3.568, 6.728, 23.816], [0.069, 1.479, 23.815], [5.316, 4.234, 22.049], [2.708, 7.688, 18.823], [7.069, 9.169, 23.869], [7.047, 0.101, 20.24], [0.004, 9.634, 16.343], [10.489, 0.454, 20.184], [0.035, 7.524, 18.846], [5.578, 3.78, 12.342], [5.144, 7.612, 19.398], [9.506, 8.716, 13.048], [0.389, 2.65, 16.035], [5.853, 5.987, 11.655], [1.558, 4.705, 18.159], [10.216, 6.95, 14.532], [2.202, 3.438, 14.41], [0.808, 10.287, 13.132], [5.583, 5.321, 18.093], [7.579, 7.302, 15.56], [1.842, 1.651, 19.469], [1.541, 7.279, 16.224], [9.917, 2.407, 18.412], [4.19, 8.596, 16.205], [7.029, 2.459, 14.082], [7.172, 9.439, 16.318]]}, "structure_after_r2SCAN": {"cell_angstrom": [10.5, 10.5, 29.0], "elements": "O O O O O O O O O Si O O Si Si O Si Si Si O O O O O O O Si O O O O O Si O O O O O O O O O O Si Si Si O Si O O O Si O O O Si Si O O Si Si Si O Si O Si Si O O Si O Si Si O Hf O O Hf Hf Hf O O Hf Hf O O O O Hf O O O O Hf Hf Hf Hf Hf O O O O Hf Hf O O O Hf O Hf O O O Hf Hf O O Hf O O Hf O Hf O O O Hf Hf O O O O O O Hf O O O O O O O O O O O Sr O O Sr O Sr Sr Sr O O La O O O Sr La", "tags": "01101110110101000101001000100111001000011100110111111101000100000100111121112212122111121122111111222112222212221121222222121221111122122212111111111111111111111", "positions_angstrom": [[2.528, 2.356, 7.667], [2.784, 7.661, 11.006], [9.538, 0.667, 10.331], [9.384, 2.866, 5.394], [3.028, 3.617, 11.515], [1.917, 5.944, 13.134], [8.636, 2.357, 12.204], [5.701, 1.542, 8.052], [4.904, 1.985, 10.489], [1.661, 7.812, 9.832], [9.777, 0.232, 5.663], [5.052, 9.787, 12.674], [1.121, 2.605, 8.441], [8.247, 1.448, 10.992], [4.651, 5.591, 5.124], [5.046, 5.304, 8.278], [5.757, 1.38, 6.439], [9.895, 9.742, 9.668], [10.267, 6.33, 7.479], [0.444, 4.366, 11.504], [6.161, 8.542, 7.781], [0.676, 4.146, 8.284], [2.337, 8.389, 13.588], [8.3, 8.687, 6.112], [2.06, 7.514, 8.265], [2.782, 2.344, 6.048], [0.583, 6.712, 10.286], [6.246, 7.569, 5.339], [6.214, 5.723, 7.246], [9.033, 8.647, 10.467], [0.969, 9.306, 9.892], [10.116, 5.621, 10.944], [2.756, 3.814, 5.36], [6.211, 10.37, 5.965], [7.47, 2.265, 9.804], [10.495, 1.789, 7.599], [9.468, 9.701, 8.118], [2.093, 6.323, 5.955], [4.251, 1.66, 5.826], [5.59, 8.914, 10.29], [1.287, 2.284, 10.009], [7.214, 6.906, 9.787], [6.706, 8.83, 6.285], [8.045, 3.649, 5.98], [2.809, 7.174, 12.58], [4.158, 1.781, 12.972], [3.29, 5.213, 5.943], [7.21, 8.283, 12.315], [1.276, 2.208, 12.742], [4.777, 6.636, 9.178], [4.462, 2.855, 11.776], [5.589, 4.056, 9.159], [7.173, 0.283, 11.491], [9.171, 6.441, 12.048], [1.117, 7.121, 6.993], [4.627, 0.431, 13.715], [1.428, 1.684, 5.399], [7.371, 4.934, 5.152], [9.78, 4.975, 8.246], [1.438, 3.078, 11.425], [6.162, 5.963, 5.641], [6.855, 2.518, 6.004], [9.676, 9.382, 6.547], [8.59, 4.231, 7.42], [10.389, 1.69, 5.968], [6.048, 7.757, 9.194], [3.717, 4.89, 7.473], [0.492, 8.458, 6.302], [6.266, 9.472, 11.634], [9.197, 5.085, 9.74], [5.944, 2.465, 9.339], [8.817, 8.102, 11.957], [3.972, 9.634, 23.787], [5.009, 4.361, 16.682], [8.737, 1.145, 15.298], [4.077, 5.764, 20.111], [2.222, 3.234, 23.357], [2.223, 8.482, 23.355], [7.902, 6.091, 16.683], [7.474, 7.193, 23.724], [0.417, 5.899, 20.211], [3.972, 5.818, 22.256], [5.723, 8.482, 23.356], [2.646, 10.886, 17.657], [6.775, 4.513, 15.82], [4.066, 0.819, 20.134], [7.287, 3.093, 19.562], [0.476, 0.569, 22.256], [9.673, 5.406, 15.843], [9.153, 5.438, 18.256], [0.47, 4.384, 23.78], [5.721, 9.949, 21.967], [1.619, 9.019, 17.544], [5.817, 1.544, 19.487], [5.968, 4.693, 19.695], [10.16, 1.356, 16.535], [10.742, 4.49, 17.288], [3.979, 5.684, 15.698], [0.473, 7.195, 23.723], [3.974, 1.944, 23.729], [2.223, 4.698, 21.965], [3.723, 7.63, 15.106], [4.257, 0.588, 16.446], [9.225, 9.953, 21.963], [2.225, 1.971, 21.775], [9.226, 7.224, 21.769], [9.222, 3.232, 23.35], [0.474, 9.636, 23.781], [9.083, 1.691, 19.595], [7.47, 4.382, 23.776], [5.719, 1.97, 21.769], [7.474, 1.943, 23.72], [9.221, 6.968, 19.515], [2.227, 6.52, 19.515], [5.722, 7.221, 21.772], [5.818, 0.68, 14.813], [5.721, 3.232, 23.35], [9.222, 4.701, 21.962], [9.228, 1.973, 21.767], [0.472, 5.818, 22.255], [2.225, 7.22, 21.772], [7.473, 0.566, 22.254], [5.802, 0.484, 17.783], [3.973, 4.385, 23.783], [4.343, 6.981, 13.156], [7.472, 5.818, 22.255], [3.973, 0.567, 22.261], [8.916, 0.586, 17.938], [3.335, 0.119, 14.661], [4.183, 2.618, 16.099], [4.795, 3.263, 18.72], [7.427, 5.989, 20.209], [2.226, 9.946, 21.963], [9.224, 8.485, 23.352], [7.893, 7.803, 18.181], [3.972, 7.193, 23.727], [0.473, 1.943, 23.727], [5.72, 4.699, 21.961], [3.08, 8.123, 18.738], [7.473, 9.634, 23.78], [7.44, 0.531, 20.162], [0.487, 10.109, 16.164], [10.896, 0.887, 20.105], [0.376, 7.974, 18.692], [5.571, 3.809, 12.4], [5.527, 8.082, 19.275], [9.744, 8.831, 13.022], [0.792, 3.025, 15.995], [6.159, 5.979, 11.673], [1.961, 5.085, 18.103], [10.628, 7.118, 14.434], [2.505, 3.754, 14.246], [0.973, 10.475, 13.435], [5.985, 5.697, 17.979], [7.962, 7.61, 15.483], [2.256, 2.077, 19.372], [2.003, 7.729, 16.14], [10.266, 2.822, 18.343], [4.818, 8.897, 16.186], [7.29, 2.694, 14.035], [7.512, 9.714, 16.272]]}, "run_times": ["melt and quench of 2 cells with the learned potential PET-MAD, 64 runs (161 atoms): 2,054 to 5,359 s each on 4 vCPUs (AMD EPYC, Intel Xeon).", "r²SCAN relaxation, 128 runs (161 atoms): 134 to 1,491 s each on 16 vCPUs (AMD EPYC, Intel Xeon).", "HSE06 single point, 4 runs (161 atoms): 350 to 534 s each on 16 vCPUs (AMD EPYC)."]}